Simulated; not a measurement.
{"formula": "Ta2NiPd6", "space_group": "P4_2/mnm", "property": "Bader charges", "method": {"name": "r²SCAN, with Bader's analysis of the density", "program": "our DFT code", "known_error": "In our tests on over 100 crystals, our DFT code's and VASP's mean charges of an element differed by 0.01 e in the median, and by about 0.3 e at most, in perchlorates, where our DFT code's match a calculation with all the electrons."}, "notes": ["Sites are numbered by element in the order of the structure's list, and are given only where an element's atoms differ by 0.05 e or more.", "A Bader charge is not an oxidation state: in a salt it's usually smaller, and in an alloy it also counts how the atoms share the space.", "Our own script averages the atoms' charges, and gives any maximum of the density on a bond between two like atoms of a non-metal or metalloid to those atoms.", "Electrons between the atoms, as in an electride, count as an atom's unless the density has a maximum there.", "The values leave out spin–orbit coupling."], "structure": {"cell": {"a": 8.273, "c": 3.885}, "sites": [["Ta", "4f", 0.3338, 0.3338, 0], ["Ni", "2a", 0, 0, 0], ["Pd", "4g", 0.3411, 0.6589, 0], ["Pd", "8i", 0.0024, 0.6757, 0]], "relaxed_in": "r²SCAN", "starting_structure": "a calculated one from the Alexandria database"}, "values": {"mean_charges_e": {"Ta": 1.57, "Ni": -0.13, "Pd": -0.5}, "charges_of_unlike_sites_e": {"Pd1": -0.57, "Pd2": -0.47}, "mean_basin_volumes_Å3": {"Ta": 12.9, "Ni": 11.8, "Pd": 15.9}}, "ground_state": {"method": "r²SCAN", "program": "our DFT code", "energy_above_hull_meV_per_atom": 34, "magnetic_order": "none"}, "run_times": {"this_property": ["Our DFT code, r²SCAN single point with Bader charges (18 atoms, 350 k-points): 2.2 min on 4 vCPUs (Intel Xeon)."]}}